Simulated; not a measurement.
{"formula": "Zn4AsNCl2", "space_group": "I-4", "property": "effective masses", "method": {"name": "r²SCAN without spin–orbit coupling or phonons, as the bare bands' conductivity masses, averaged over each edge's carriers at 300 K", "program": "The DFT code and BoltzTraP2 26.3.1", "known_error": "In our tests against HSE06 with spin–orbit coupling, r²SCAN's mean masses were 8% off for the electrons of 12 semiconductors and 13% off for the holes of nine, which were mostly too light."}, "notes": ["A carrier's mass is the harmonic mean over directions.", "The distance to the next band is the least at one k-point, among the states within 0.1 eV of the edge.", "Coordinates of k are in the reciprocal axes of the conventional cell.", "The remaining notes are on the crystal's structure and ground state.", "The gap in r²SCAN is typically 20 to 30% too narrow, by our tests."], "caution": "Some of these results are doubtful; see the notes after them.", "structure": {"cell": {"a": 5.432, "c": 10.736}, "sites": [["Zn", "8g", 0.1698, 0.2851, 0.1378], ["As", "2a", 0, 0, 0], ["N", "2c", 0, 0.5, 0.25], ["Cl", "2b", 0, 0, 0.5], ["Cl", "2d", 0, 0.5, 0.75]], "relaxed_in": "r²SCAN", "starting_structure": "a calculated one from the Open Quantum Materials Database"}, "values": {"electron_mass_mₑ": 0.21, "electron_density_of_states_mass_mₑ": 0.2, "effective_density_of_conduction_states_at_300_K_per_cm3": 2.3e+18, "conduction_bottom_at": "Γ", "distance_to_the_next_conduction_band_eV": 1.75, "hole_mass_mₑ": 1.1, "hole_masses_by_direction_mₑ": {"in the ab plane": 1.0, "along c": 1.1}, "hole_density_of_states_mass_mₑ": 4.2, "effective_density_of_valence_states_at_300_K_per_cm3": 2.2e+20, "valence_top_at": "near k = (0.33, 0.33, 0)", "distance_to_the_next_valence_band_eV": 0.0}, "ground_state": {"method": "r²SCAN", "program": "dft", "energy_above_hull_meV_per_atom": 46, "magnetic_order": "none"}, "notes_on_the_results": {"notes": ["HSE06 puts the valence top at zone-boundary point k = (0.5, 0.5, 0), so the holes' masses may differ from these."]}, "run_times": {"this_property": ["r²SCAN single point with band energies, 3 runs (8 atoms, 75 k-points): from 9 s (bands at 1 k-point) to 25 s (bands at 68 k-points) on 4 vCPUs (Intel Xeon), summing to 59 s.", "r²SCAN single point with band energies, 4 runs (8 atoms, 75 k-points): from 10 s (bands at 258 k-points) to 16 s (bands at 320 k-points) on 16 vCPUs (Intel Xeon), summing to 52 s.", "BoltzTraP2, band interpolation and Boltzmann transport (8 atoms, 4 bands, 649 irreducible k-points): 27 s on 4 vCPUs (AMD EPYC).", "Together these used 20 vCPU-minutes."]}}